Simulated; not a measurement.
{"formula": "K5AuP2", "space_group": "P6_3/mmc", "property": "lattice thermal conductivity", "of": {"temperature_K": 300}, "method": {"name": "harmonic phonons by finite displacements in r²SCAN+rVV10", "program": "Our DFT code for the forces and phonopy 4.13 for the interpolation, with our own scripts for the force constants and sums", "known_error": "In our tests of r²SCAN, 11 of 136 crystals with a measured structure had an imaginary mode, and in 7 crystals whose lowest mode was at 20i to 73i cm⁻¹, VASP's lay within 9 cm⁻¹ of it."}, "notes": ["The values leave out spin–orbit coupling."], "caution": "The crystal's structure or ground state is in some doubt; see the notes after the results.", "structure": {"cell": {"a": 5.597, "c": 18.645}, "sites": [["K", "2c", "1/3", "2/3", 0.25], ["K", "4e", 0, 0, 0.1466], ["K", "4f", "1/3", "2/3", 0.049], ["Au", "2d", "1/3", "2/3", 0.75], ["P", "4f", "1/3", "2/3", 0.6221]], "relaxed_in": "r²SCAN+rVV10", "starting_structure": "a measured one from the Crystallography Open Database"}, "values": {"conductivity_W_per_m_K": null}, "ground_state": {"method": "r²SCAN+rVV10", "program": "our DFT code", "energy_above_hull_meV_per_atom": 0, "magnetic_order": "none"}, "notes_on_the_results": {"notes": ["No conductivity was calculated, since the Boltzmann equation needs every phonon to be real.", "There are imaginary modes at 3 of the 5 wavevectors that were calculated. The lowest calculated mode is 14i cm⁻¹ at K. It has 75% of its kinetic energy on K, 13% on Au and 12% on P, and moves the atoms mostly along c. K moves furthest. So the crystal would probably distort at 0 K, unless zero-point motion prevents it. Heat can make such a structure stable, which harmonic phonons can't show.", "The remaining notes are on the crystal's structure and ground state.", "At its size, the gap in r²SCAN+rVV10 is typically 20 to 40% too narrow, by our tests, and can be under half the real one."]}, "run_times": {"this_property": ["Our DFT code, r²SCAN+rVV10 single point, 38 runs: from 10 s (16 atoms, 225 k-points) to 2.6 min (48 atoms, 75 k-points) on 16 vCPUs (AMD EPYC), summing to 56 min.", "Our DFT code, r²SCAN DFPT permittivity and Born charges with their ground state (16 atoms, 72 k-points, further k-points of its own for the field's response): 51 s on 16 vCPUs (AMD EPYC).", "phonopy, phonon spectrum and thermal properties from given force constants (16 atoms): 2 s on 4 vCPUs (AMD EPYC).", "phonopy, phonon density of states from given force constants (16 atoms): 2 s on 4 vCPUs (AMD EPYC).", "Together these used 15 vCPU-hours."]}}